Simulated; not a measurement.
{"formula": "V4Rh5Cu", "space_group": "P4/mmm", "property": "magnetic ground state among collinear orders", "method": {"name": "r²SCAN", "program": "dft", "known_error": "On metals of V to Ni other than oxides and halides in our tests, it told rightly whether a magnet has a net moment or is an antiferromagnet in 82 of 96, made strong magnets' net moments 14% too large on average, and gave moments to 13 of 22 that have no magnetic order. Its competing phases and elements may have used any of our builds. Put on one zero, their energies agreed within 0.13 meV per atom in nine of ten, but about one magnetic run in fifty ended in another state."}, "notes": ["The moments are spins alone, and a site's is that within a sphere whose radius is about 0.4 of its atom's shortest bond.", "A label such as V1 counts that element's sites, in the structure's order.", "Plain r²SCAN's moments in the antiferromagnetic metals that we tested were about right where the measured ones are large, but 1 to 2 μB too high where those are about 2 μB or less. Plain r²SCAN also gives moments, small or large, to many metals that have no magnetic order."], "caution": "Some of these results are doubtful; see the notes after them.", "structure": {"cell": {"a": 2.753, "c": 17.665}, "sites": [["V", "2g", 0, 0, 0.1016], ["V", "2g", 0, 0, 0.3055], ["Rh", "1c", 0.5, 0.5, 0], ["Rh", "2h", 0.5, 0.5, 0.2027], ["Rh", "2h", 0.5, 0.5, 0.3994], ["Cu", "1b", 0, 0, 0.5]], "relaxed_in": "r²SCAN", "starting_structure": "a calculated one from the Alexandria database"}, "values": {"magnetic_order": "antiferromagnetic", "kind_of_order_is_decided_in_this_method": false, "net_moment_μB_per_formula_unit": 0.0, "site_moments_μB": {"V1": [0.85, -0.85], "V2": [0.73, -0.73]}, "list_of_orders": [{"order": "spins opposed in none of the V1–V1 pairs at 2.76 Å, all at 3.57 Å and all of the V1–V2 pairs at 3.59 Å", "energy_meV_per_magnetic_atom": -8.3}, {"order": "the ground state's order (spins opposed in half of the V1–V1 pairs at 2.76 Å, none at 3.57 Å and none of the V1–V2 pairs at 3.59 Å)", "energy_meV_per_magnetic_atom": -7.8}, {"order": "spins opposed in none of the V1–V1 pairs at 2.76 Å, all at 3.57 Å and none of the V1–V2 pairs at 3.59 Å", "energy_meV_per_magnetic_atom": -7.7}, {"order": "parallel spins (0.3 to 0.9 μB on V)", "energy_meV_per_magnetic_atom": 0}]}, "ground_state": {"method": "r²SCAN", "program": "dft", "energy_above_hull_meV_per_atom": 58}, "notes_on_the_results": {"notes": ["By their coarse meshes of k-points, the list's energies can be several meV off.", "The magnetic order is undecided, since the lowest states are too close to rank with confidence. One of them has a net moment of 2.1 μB per formula unit, and the values are for another. Spins are opposed in half of the V1–V1 pairs at 2.75 Å and in half of the V2–V2 pairs at 2.75 Å. The spins form (110) layers 1.9 Å apart, two up and two down.", "This is the lowest state found from 28 collinear starts. The list's distances and energies, per V, are from rougher runs with fewer k-points, on the structure relaxed from parallel spins. With the two compared states relaxed and with the full k-points, this state lies 6.4 meV per V below parallel spins. The order that is lowest in the list ends 4.0 meV per V above this one. The list leaves out further states, from −7.6 up.", "In its magnetic order, a distortion shifts atoms by up to 0.02 Å, which is averaged out in the structure that is given."]}}